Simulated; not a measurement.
{"formula": "La2ZrS5", "space_group": "Pnma", "property": "the gap and the moments in a hybrid functional", "method": {"name": "a hybrid functional, starting from the crystal as relaxed in r²SCAN", "program": "dft", "settings": {"hybrid": "B3LYP"}, "run_in": "B3LYP", "as_run": ["The DFT code calculated the crystal as relaxed in r²SCAN, with no atom moved, in B3LYP, which has 20% exact exchange at every range, with parameters fitted to molecules."], "in_general": "Bands and any moments are made self-consistent in the hybrid from the ground state's magnetic order, with atoms held and without spin–orbit coupling. The less a crystal screens, the more exact exchange it needs. In our tests against 125 nonmagnetic solids' measured gaps, HSE06 was mostly nearer where PBE0 gave under 5 eV, which averaged 0.5 too wide. PBE0 was nearer above. Beyond 6.5 eV both fell short. The DFT code gives the levels and the moments, and our own scripts find the band edges among them."}, "notes": ["The DFT code calculated the crystal as relaxed in r²SCAN, with no atom moved, in B3LYP, which has 20% exact exchange at every range, with parameters fitted to molecules."], "structure": {"cell": {"a": 11.599, "b": 8.224, "c": 7.445}, "sites": [["La", "8d", 0.1724, 0.0013, 0.0529], ["Zr", "4c", 0.0093, 0.25, 0.5729], ["S", "4c", 0.0046, 0.25, 0.9417], ["S", "4c", 0.19, 0.25, 0.3576], ["S", "4c", 0.2932, 0.25, 0.8368], ["S", "8d", 0.0762, 0.5339, 0.6739]], "relaxed_in": "r²SCAN", "starting_structure": "a measured one from the Crystallography Open Database"}, "values": {"band_gap_by_B3LYP_in_eV": 2.39}, "notes_on_the_results": {"notes": ["Band gap (B3LYP): 2.39 eV, direct, at Γ. r²SCAN's own gap is 1.42 eV, and direct."]}, "run_times": {"this_calculation": ["B3LYP single point with band energies (32 atoms, 18 k-points, bands at 1 k-point): 50 s on 32 vCPUs (Intel Xeon)."]}}